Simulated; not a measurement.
{"kind": "a ferroelectric domain wall's energy and its barrier to moving", "material": "HfO₂", "phase": "the polar orthorhombic phase (Pca2₁), with its long axis a, its polar and spacer layers of oxygen stacked along b, and its polar axis c. Its non-polar parent is taken as the cubic fluorite", "condition": "a bulk crystal strained across its polar axis, by +2% in both directions, with c relaxed, as in a film", "wall": "180° wall on (010), with the tetragonal pattern kept and the polar layers shifted by half a cell", "domains": "B is A under the operation (a,−b,−c) about a cation's site of the cubic fluorite. The tetragonal pattern is the oxygen columns' alternating shift along a.", "route": "As the wall moves, each oxygen stays within its own tetrahedron of cations.", "method": "Plane-wave PAW DFT at 0 K, with no applied field and no zero-point energy, in our DFT code, whose builds are named with the runs below. The main method is r²SCAN+rVV10, on whose forces the structures were relaxed. The periodic cell has 132 sites and two walls, and is 56 Å long. Its first two vectors are the single domain's, and its third was free, under that domain's own stress, so that the energies are enthalpies. The two domains were joined at a plane and relaxed, from 1 start. The learned potential PET-MAD then relaxed 15 shaken or shifted copies of one wall, and DFT tried 1 of the other forms that it found. The step is a climbing elastic band of 7 images, on which one wall moves by 5.12 Å to its next like place, everywhere at once. PET-MAD relaxed 6 starting paths, and DFT 1 of them, with steps that the potential proposed. For those starts and steps, a rough term for long-range electric fields was added to the potential. All that was done again in r²SCAN and PBEsol, each from its own relaxed crystal. The values in LDA and HSE06 are single points on the main method's structures, stretched to each one's own lattice, which tend to agree better than separate relaxations would. Our DFT code's energies are on a 4×4×1 k-mesh through Γ, where the relaxations had it shifted, at a cutoff of 540 eV (510 in HSE06). Its search for lower electronic states was on for each of those points, which were closed shells, without spin. A real wall moves far more easily, by small nuclei and with the help of heat.", "numerical_checks": "In a few early wurtzites and PbTiO₃, VASP's wall energies and barriers on the same structures lay within 3% of these. In 19 walls a search three times as wide changed no energy by over 0.1%, and lowered no barrier by over 3.4 mJ/m² (7%). In short cells of 17 wurtzites and PbTiO₃ the RPA's wall energies lay 3 to 14% over r²SCAN's, and its barriers within 9%. In AgI, CuI and CuBr its energies were 25 to 290% higher, and its barriers up to 41%. In nine fluorites its energies lay within 3%, but for the Pbca wall's, which were about 10 mJ/m² (35 to 71%) lower, and its barriers were up to 54% higher. In longer cells GaN's values moved by under 1%, and the energy and barrier of PbTiO₃'s 90° wall by 1.5 and 11%.", "series": ["The 180° wall on (010), with the tetragonal pattern kept and the polar layers shifted by half a cell, moving so that each oxygen stays within its own tetrahedron of cations, in bulk HfO₂ that is strained across its polar axis, changing the biaxial strain"], "lab_check": "No measured wall energy, barrier or binding energy was found for HfO₂ or ZrO₂, so these values are unchecked. Of the first twelve 180° walls calculated in Hf₀.₅Zr₀.₅O₂, the main method's lowest is the one that is locally Pbca, which is the one that has been imaged (PMC8814215). That is a weak test, since earlier calculations agree. A preprint's line scans find more La at two of HfO₂'s walls than in the domains (arXiv:2603.15041), and our mark, set beforehand, was that La paired with a vacancy binds by over 0.05 eV at more than half of the walls. It does so at four of the six that were calculated, one of them by only 0.07 eV, and the other two give no binding, since the vacancy hops. That too is weak, as it tests only a sign, and our rule for telling a hop was settled after those runs.", "wall_energy_mJ_per_m2": {"r²SCAN+rVV10": 298.3, "r²SCAN": 233.7, "PBEsol": 276.2, "LDA": 363.5, "HSE06": 198.3}, "energy_of_the_higher_form_that_the_plain_join_relaxed_to_mJ_per_m2": {"r²SCAN+rVV10": 319.6, "LDA": 359.1, "HSE06": 261.0}, "barrier_to_one_step_mJ_per_m2": {"r²SCAN+rVV10": 26.6, "r²SCAN": 42.5, "PBEsol": 30.7, "LDA": 16.4, "HSE06": 48.5}, "agreement": "The methods agree on the sign of the wall's energy, and span 45% of the largest value. The methods agree on the sign of the barrier, and span 66% of the largest value.", "frame": "The wall lies in the xy plane, with the domain A above it and B below, and a step moves it upwards, so that B grows. From the non-polar parent, A's cations are shifted against its anions towards +x, and B's towards −x, and at a 90° wall both towards +z as well. A row is a line of atoms along x.", "in_r²SCAN+rVV10": {"single_domain": {"lattice_Å": {"a": 5.336, "b": 5.118, "c": 4.986}, "tensile_stress_GPa": {"a": 8.5, "b": 9.2, "c": 0.0}, "change_of_polarisation_as_the_wall_passes_by_Berry_phases_µC_per_cm2": 93.4}, "expansion_across_the_wall_pm": 13, "offset_of_A's_cation_lattice_from_B's_along_x_and_y_pm": [2, 0], "rows_across_the_wall": {"columns": "element, height above the wall (Å), shift along x (Å) from the middle of its four cations in the cubic parent", "rows": ["O -9.0 -0.006", "O -9.0 -0.006", "O -6.4 0.517", "O -6.4 0.525", "O -3.8 -0.007", "O -3.8 -0.013", "O -1.3 0.372", "O -1.3 0.393", "O 1.3 -0.373", "O 1.3 -0.394", "O 3.8 0.007", "O 3.8 0.013", "O 6.4 -0.517", "O 6.4 -0.525", "O 9.0 0.006", "O 9.0 0.005"]}, "bonds_and_charges": {"about": "An ion's neighbours are the counter-ions within 1.27 times the mean of its three shortest bonds.", "in_a_domain": {"Hf": {"ions_by_number_of_neighbours": {"7": 4}, "shortest_mean_longest_bond_Å": [2.046, 2.163, 2.301], "least_and_most_Bader_charge": [2.74, 2.74]}, "O": {"least_and_most_Bader_charge": [-1.37, -1.36]}}, "within_2.9_Å_of_the_wall": {"Hf": {"ions_by_number_of_neighbours": {"6": 2, "7": 4}, "shortest_mean_longest_bond_Å": [2.02, 2.144, 2.35], "least_and_most_Bader_charge": [2.74, 2.74]}, "O": {"least_and_most_Bader_charge": [-1.37, -1.35]}}, "the_same_at_the_top_of_the_step": {"O": {"least_and_most_Bader_charge": [-1.38, -1.36]}, "Hf": {"ions_by_number_of_neighbours": {"6": 2, "7": 2}, "shortest_mean_longest_bond_Å": [2.04, 2.155, 2.448], "least_and_most_Bader_charge": [2.74, 2.74]}}}, "step": {"wall's_area_in_the_cell_Å2": 26.6, "images'_energies_meV": [0, 18, 42, 44, 43, 44, 38, 14, 0], "share_of_the_step's_dipole_by_formal_charges": [0.0, 0.13, 0.25, 0.37, 0.52, 0.65, 0.77, 0.89, 1.0], "furthest_move": "O, by 0.66 Å", "order": "The cell's 4 moving rows go one after another.", "field_that_would_tilt_every_image_below_the_start_to_first_order_MV_per_cm": 2.1}}, "in_r²SCAN": {"lattice_Å": {"a": 5.351, "b": 5.131, "c": 5.005}, "tensile_stress_GPa": {"a": 7.7, "b": 9.0, "c": 0.0}, "change_of_polarisation_as_the_wall_passes_by_Berry_phases_µC_per_cm2": 87.5}, "in_PBEsol": {"lattice_Å": {"a": 5.333, "b": 5.118, "c": 4.983}, "tensile_stress_GPa": {"a": 8.1, "b": 8.8, "c": 0.0}, "change_of_polarisation_as_the_wall_passes_by_Berry_phases_µC_per_cm2": 94.2}, "band_edges": {"about": "On the k-mesh, with the potentials lined up in the middles of the domains.", "r²SCAN+rVV10": {"gap_of_a_single_domain_eV": 4.978, "gap_of_the_cell_with_walls_eV": 4.899, "shifts_of_its_valence_and_conduction_edges_eV": [0.08, 0.0]}, "HSE06": {"gap_of_a_single_domain_eV": 6.105, "gap_of_the_cell_with_walls_eV": 6.023, "shifts_of_its_valence_and_conduction_edges_eV": [0.09, 0.01]}}, "structure_in_r²SCAN+rVV10": {"about": "The atoms within 5.5 Å of the plane where the domains were joined, in Å.", "cell": [[4.986, 0.0, 0.0], [0.0, 5.336, 0.0], [0.091, 0.0, 56.521]], "atoms": ["Hf -0.011 0.168 -5.241", "Hf 2.482 2.499 -5.241", "O 1.758 0.726 -4.214", "O 4.251 1.941 -4.214", "O 1.766 3.390 -3.550", "O 4.259 4.613 -3.550", "Hf -0.001 2.836 -2.528", "Hf 2.493 -0.169 -2.528", "O 1.231 1.498 -1.457", "O 3.724 1.169 -1.457", "O 1.225 4.180 -1.173", "O 3.718 3.822 -1.173", "Hf -0.016 0.160 -0.098", "Hf 2.477 2.507 -0.098", "O 1.610 0.815 1.035", "O 4.103 1.852 1.035", "O 1.631 3.458 1.471", "O 4.124 4.545 1.471", "Hf -0.002 2.890 2.579", "Hf 2.491 -0.224 2.578", "O 0.880 1.853 4.123", "O 3.373 0.814 4.123", "O 0.859 4.545 3.686", "O 3.352 3.458 3.686", "Hf 0.013 0.160 5.255", "Hf 2.506 2.507 5.256"]}, "run_times": ["r²SCAN+rVV10 relaxation of the unit cell in our DFT code, with starts or steps proposed by the learned potential PET-MAD, and its Berry phases, 2 runs (12 atoms): 73 to 108 s each on 8 vCPUs (AMD EPYC).", "r²SCAN+rVV10 relaxations and elastic bands of a clean wall in our DFT code, with starts or steps proposed by the learned potential PET-MAD and a rough term for long-range fields (132 atoms): 4,991 s on 16 vCPUs (AMD EPYC).", "r²SCAN+rVV10 single points in our DFT code, with a search for lower electronic states (132 atoms): 2,140 s on 16 vCPUs (AMD EPYC).", "LDA relaxation of the unit cell in our DFT code, with starts or steps proposed by the learned potential PET-MAD, and its Berry phases, 2 runs (12 atoms): 55 to 107 s each on 8 vCPUs (AMD EPYC).", "LDA single points in our DFT code, with a search for lower electronic states (132 atoms): 470 s on 16 vCPUs (AMD EPYC).", "HSE06 relaxation of the unit cell in our DFT code, with starts or steps proposed by the learned potential PET-MAD, 2 runs (12 atoms): 63 to 89 s each on 8 vCPUs (AMD EPYC).", "HSE06 single points in our DFT code, with a search for lower electronic states (132 atoms): 216 s on one H200.", "r²SCAN relaxation of the unit cell in our DFT code, with starts or steps proposed by the learned potential PET-MAD, and its Berry phases, 2 runs (12 atoms): 61 to 75 s each on 8 vCPUs (AMD EPYC).", "r²SCAN relaxations and elastic bands of a clean wall in our DFT code, with starts or steps proposed by the learned potential PET-MAD and a rough term for long-range fields (132 atoms): 4,345 s on 16 vCPUs (AMD EPYC).", "r²SCAN single points in our DFT code, with a search for lower electronic states (132 atoms): 1,663 s on 16 vCPUs (AMD EPYC).", "PBEsol relaxation of the unit cell in our DFT code, with starts or steps proposed by the learned potential PET-MAD, and its Berry phases, 2 runs (12 atoms): 63 to 92 s each on 8 vCPUs (AMD EPYC).", "PBEsol relaxations and elastic bands of a clean wall in our DFT code, with starts or steps proposed by the learned potential PET-MAD and a rough term for long-range fields (132 atoms): 3,535 s on 16 vCPUs (AMD EPYC).", "PBEsol single points in our DFT code, with a search for lower electronic states (132 atoms): 426 s on 16 vCPUs (AMD EPYC)."]}